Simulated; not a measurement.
{"formula": "SrSnGe", "space_group": "P3m1", "property": "electric field gradients and quadrupole couplings", "method": {"name": "r²SCAN", "program": "dft", "known_error": "These runs use's own PAW data, which differ from the ground state's."}, "notes": ["The gradients are for atoms at rest. Vzz is the tensor's principal value of largest size. A coupling is the size of eQVzz/h, for the isotope's tabulated quadrupole moment Q (Stone, IAEA, INDC(NDS)-0833, 2021).", "Spin–orbit coupling is left out, which can move the gradients at and beside Sn. In our tests it moved some heavy elements' by next to nothing, and Bi's in Bi₂Se₃ by over half."], "caution": "Some of these results are doubtful; see the notes after them.", "structure": {"cell": {"a": 4.337, "c": 5.393}, "sites": [["Sr", "1a", 0, 0, 0], ["Sn", "1b", "1/3", "2/3", 0.4361], ["Ge", "1c", "2/3", "1/3", 0.6477]], "relaxed_in": "r²SCAN", "starting_structure": "a guess, made by putting other elements into another crystal's structure, and relaxing or resizing it with learned potentials"}, "values": {"sites": {"Sr": {"Vzz_1e21_V_per_m2": 2.12, "asymmetry": 0.0, "isotope": "87Sr", "quadrupole_coupling_size_MHz": 15.6, "highest_NQR_line_MHz": 2.6}, "Sn": {"Vzz_1e21_V_per_m2": -11.9, "asymmetry": 0.0}, "Ge": {"Vzz_1e21_V_per_m2": -4.15, "asymmetry": 0.0, "Vzz_axis": "along c", "isotope": "73Ge", "quadrupole_coupling_size_MHz": 19.7, "highest_NQR_line_MHz": 3.28}}}, "ground_state": {"method": "r²SCAN", "program": "dft", "energy_above_hull_meV_per_atom": 4, "magnetic_order": "none"}, "notes_on_the_results": {"notes": ["By Löwdin's projections in the DFT code, Ge's p orbital along the axis of Vzz holds 1.06 electrons, and the two across it 0.94 each on average. These counts move charge from anions to cations, so they compare only between sites with like neighbours, and to about 0.03 electron. In our tests an imbalance of under 0.2 electron followed the gradient poorly.", "At Sr and Sn, a coarser mesh of k-points may change the gradient by up to a quarter, or by 0.04 × 10²¹ V/m² where it is small.", "The remaining notes are on the crystal's structure and ground state.", "The ground state's bands, in r²SCAN, touch or overlap only slightly, and that functional can close a real gap."]}, "run_times": {"this_property": ["r²SCAN single point with electric field gradients (3 atoms, 12,348 k-points): 87 s on 4 vCPUs (Intel Xeon).", "r²SCAN single point with electric field gradients on a coarser k-mesh as a check (3 atoms, 5,445 k-points): 1.8 min on 4 vCPUs (Intel Xeon).", "r²SCAN single point (3 atoms, 525 k-points): 7 s on 4 vCPUs (AMD EPYC).", "Together these used 14 vCPU-minutes."]}}